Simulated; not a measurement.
{"material": "amorphous Ge₂₈As₂₇Te₂₆S₁₉", "family": "infrared chalcogenide glasses", "design": {"base": "Ge", "second": "As", "second_percent": 27, "third": "S", "third_percent": 19, "fourth": "Te", "fourth_percent": 26}, "nominal_atomic_percent": {"As": 27.0, "Ge": 28.0, "S": 19.0, "Te": 26.0}, "method": "A learned potential (a NEP) cooled 6 melts of about 100 atoms (starting temperature 1200 K) at 0.7 K/ps, under 0.3 GPa, and another, PET-MAD, annealed them. r²SCAN+rVV10 then relaxed each glass's atoms and volume at 0 K. The melts were cooled under a load, which was chosen to bring six trial glasses near their measured densities. So fast a quench leaves more disorder than a real glass has, and the composition may really crystallise or unmix. VASP then calculated the cells in r²SCAN+rVV10 at one k-point, without spin. A cell counts as relaxed if no force is over 0.15 eV/Å. A learned potential proposes how the ions follow a strain or a field, and directions in which it slides are pinned. That can leave one cell's modulus a fifth too high. The moduli are Voigt's averages, an upper bound. Neighbours are counted within 0.4 Å of the sum of their covalent radii but not across four-membered rings, and their means are over the atoms. The mean bond length averages each kind of bond's median. The formation energy is from the elements' crystals and molecules, whose runs had their own cutoff and k-meshes, with no correction. The electrons' responses are plain r²SCAN's. The spectrum is of independent electrons on a finer mesh, with the empty bands raised by HSE06's shift. Tauc's line is fitted where α is 100,000 to 400,000 per cm. The index is at 1550 nm, from that spectrum alone. The index leaves out the defects' absorption, below the Tauc gap or under 0.25 eV in r²SCAN. A nearly gapless cell's index can be a fifth from the others'.", "check_against_measurements": {"summary": "Against measurements on chalcogenide films and glasses, this method's mean error, and its root-mean-square error in a change, were: density 3% low and 4% (32 cases, and 1 with no value); Young's modulus 14% low and 20% (32 cases); index 7% high and 11% (18 cases); dielectric constant κ 4% high and 24% (8 cases, and 2 with no value); Tauc gap 22% low and 29% (27 cases). Over amorphous materials of all sorts, they were 1% high and 2% for 50 bond lengths, and 1% high and 13% for 53 coordination numbers. Between like materials the Tauc gap did no better than predicting no change. There were too few cases to judge dielectric constant κ. No formation energy or thermal conductivity was compared.", "properties": {"density": {"bar": "met", "least_change_taken_as_resolved": "10%"}, "Young's modulus": {"bar": "missed, with an error in a change of 20%, against a bar of 13% and 44% for predicting no change", "least_change_taken_as_resolved": "22%"}, "refractive index": {"bar": "missed, with an error in a change of 11%, against a bar of 3.5% and 22% for predicting no change", "least_change_taken_as_resolved": "13%"}, "mean bond length": {"bar": "missed, with an error in a change of 2.7% among films, against a bar of 2% and 22% for predicting no change", "least_change_taken_as_resolved": "4%"}, "mean coordination number": {"bar": "missed, with an error in a change of 13% (15% among films), against a bar of 10% and 69% for predicting no change", "least_change_taken_as_resolved": "17%"}}, "failed": {"Tauc gap, between like materials": "an error in a change of 29%, against a bar of 9% and 24% for predicting no change"}}, "remarks": ["Tauc's line is fitted to the cells' mean r²SCAN spectrum of independent electrons, raised by that much, where α is 100,000 to 400,000 cm⁻¹."], "density_g_per_cm3": {"mean": 4.621, "standard_error": 0.032, "cells": 6}, "youngs_modulus_gpa": {"mean": 26.522, "standard_error": 1.016, "cells": 6}, "refractive_index": {"mean": 3.616, "standard_error": 0.068, "cells": 4}, "static_dielectric_constant": {"mean": 15.583, "standard_error": 0.214, "cells": 3}, "tauc_gap_ev": {"mean": 0.761, "standard_error": 0.048, "cells": 4}, "mean_coordination": {"mean": 2.833, "standard_error": 0.014, "cells": 6}, "mean_bond_length_angstrom": {"mean": 2.485, "standard_error": 0.004, "cells": 6}, "formation_energy_ev_per_atom": {"mean": -0.016, "standard_error": 0.004, "cells": 6}, "reuss_lower_bound_on_youngs_modulus_gpa": 24.638, "neighbours": {"As": {"As": {"number": 1.284, "median_distance_angstrom": 2.498}, "Ge": {"number": 0.957, "median_distance_angstrom": 2.482}, "S": {"number": 0.142, "median_distance_angstrom": 2.263}, "Te": {"number": 0.648, "median_distance_angstrom": 2.63}}, "Ge": {"As": {"number": 0.923, "median_distance_angstrom": 2.482}, "Ge": {"number": 0.333, "median_distance_angstrom": 2.505}, "S": {"number": 1.25, "median_distance_angstrom": 2.259}, "Te": {"number": 1.304, "median_distance_angstrom": 2.639}}, "S": {"As": {"number": 0.202, "median_distance_angstrom": 2.263}, "Ge": {"number": 1.842, "median_distance_angstrom": 2.259}}, "Te": {"As": {"number": 0.673, "median_distance_angstrom": 2.63}, "Ge": {"number": 1.404, "median_distance_angstrom": 2.639}, "Te": {"number": 0.077, "median_distance_angstrom": 2.798}}}, "spectrum": {"note": "Near and below the gap it includes the defect states that so fast a quench leaves.", "photon_energy_ev": [0.3, 0.8, 1.3, 1.8, 2.3, 2.8, 3.3, 3.8], "epsilon_2": [0.0, 0.634, 3.867, 6.59, 8.331, 9.973, 10.811, 11.297]}, "notes_on_the_results": {"remarks": ["Cell 3 gave no response to a field. Its Born charges missed their sum rule by over 0.1 e an atom, as a stalled run's can, and it is left out.", "HSE06's highest filled and lowest empty levels at Γ, which may be a defect's, lie 0.53, 0.93, 1.09, 0.84 eV apart in the cells. It puts the six levels on each side of the gap 0.38 eV further apart, on average, than r²SCAN does.", "The cells' own indices are 3.792, 3.450, 3.614, 3.609, and those cells' mean density is 4.622 g/cm³.", "These cells' mean spectrum absorbs at the index's wavelength (α is about 7,000 cm⁻¹), so that figure is the real part."]}, "run_times": ["melt and quench on a learned NEP in LAMMPS, and an anneal on PET-MAD-S 1.6, 6 runs (96 to 104 atoms): 1,545 to 1,751 s each on 4 vCPUs (AMD EPYC).", "r²SCAN+rVV10 relaxation in VASP, 6 runs (96 to 104 atoms): 631 to 1,416 s each on 16 vCPUs (AMD EPYC).", "r²SCAN response to a field in VASP, 4 runs (96 to 104 atoms): 2,117 to 4,062 s each on 16 vCPUs (AMD EPYC).", "r²SCAN+rVV10 force constants in VASP, 3 runs (96 to 104 atoms): 478 to 1,087 s each on 16 vCPUs (AMD EPYC, Intel Xeon).", "r²SCAN+rVV10 elastic constants in VASP, 6 runs (96 to 104 atoms): 954 to 1,570 s each on 16 vCPUs (AMD EPYC, Intel Xeon).", "HSE06 levels in VASP, 4 runs (96 to 104 atoms): 180 to 207 s each on 16 vCPUs (AMD EPYC).", "r²SCAN optical spectrum in VASP, 4 runs (96 to 104 atoms): 311 to 673 s each on 16 vCPUs (AMD EPYC, Intel Xeon)."]}